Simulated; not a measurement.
{"formula": "ScHf3Zr3", "space_group": "P6_3/m", "property": "electric field gradients and quadrupole couplings", "method": {"name": "r²SCAN", "program": "dft", "known_error": "In our tests on 74 crystals, 83 quadrupole couplings of various elements lay typically 10% from the measured ones, and within 25% four times in five, though small ones can be far off."}, "notes": ["The gradients are for atoms at rest. Vzz is the tensor's principal value of largest size. A coupling is the size of eQVzz/h, for the isotope's tabulated quadrupole moment Q (Stone, IAEA, INDC(NDS)-0833, 2021).", "Spin–orbit coupling is left out, which can move the gradients at and beside Hf. In our tests it moved some heavy elements' by next to nothing, and Bi's in Bi₂Se₃ by over half."], "caution": "Some of these results are doubtful; see the notes after them.", "structure": {"cell": {"a": 8.566, "c": 5.076}, "sites": [["Sc", "2c", "1/3", "2/3", 0.25], ["Hf", "6h", 0.046, 0.2337, 0.25], ["Zr", "6h", 0.4699, 0.3774, 0.25]], "relaxed_in": "r²SCAN", "starting_structure": "a calculated one from the Alexandria database"}, "values": {"sites": {"Sc": {"Vzz_1e21_V_per_m2": 2.55, "asymmetry": 0.0, "Vzz_axis": "along c", "isotope": "45Sc", "quadrupole_coupling_size_MHz": 13.5, "highest_NQR_line_MHz": 2.9}, "Hf": {"Vzz_1e21_V_per_m2": 8.22, "asymmetry": 0.7, "isotope": "177Hf", "quadrupole_coupling_size_MHz": 669, "highest_NQR_line_MHz": 136}, "Zr": {"Vzz_1e21_V_per_m2": 6.25, "asymmetry": 0.69, "isotope": "91Zr", "quadrupole_coupling_size_MHz": 26.6, "highest_NQR_line_MHz": 7.41}}}, "ground_state": {"method": "r²SCAN", "program": "dft", "energy_above_hull_meV_per_atom": 12, "magnetic_order": "none"}, "notes_on_the_results": {"notes": ["At Hf and Zr, a coarser mesh of k-points may change the gradient by up to a quarter, or by 0.04 × 10²¹ V/m² where it is small."]}, "run_times": {"this_property": ["r²SCAN single point with electric field gradients, 2 runs (14 atoms): 10 s (360 k-points) and 39 s (832 k-points) on 16 vCPUs."]}}